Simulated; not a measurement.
{"formula": "KU3O9", "space_group": "Cmmm", "property": "orbital make-up of the electronic states", "method": {"name": "r²SCAN+U (U = 1 eV on uranium), with Löwdin's projections of the states", "program": "dft", "known_error": "We haven't tested it with a U on an f shell, and without a U another choice of orbitals often changes a share by 10 to 60% of itself, and typically moves a centre by 0.1 eV, or by 0.3 for an early metal's d and 0.7 for a metal's p."}, "notes": ["The DFT code projects the states on free atoms' orbitals, made orthogonal by Löwdin's method, and our own script averages over energy, so counts and shares are approximate.", "A shell's centre is the mean energy of the middle 80% of its filled states, over all its element's atoms, and its marks are the means around their 10% and 90% points. Its count includes its share of the bonds, so a formally empty shell has one too.", "What a shell has below the lowest energy that is counted, as in the 2s bands of N, O and F, is left out, so its count can be short.", "Energies are from the valence-band top, and states are counted down to −12 eV, or −17 for K 3p. A shell may have gaps between its marks, so its centre is a mean and needn't be a level. Weight in a distant band can pull a mark far out, and the centre too.", "The U lowers the filled states of the shell that it acts on and raises the empty ones, so these figures depend on its size.", "In reality the 5f states of U are much changed by spin–orbit coupling and by correlation, which are left out, so their figures are only a rough guide.", "The shares of the highest filled and the lowest empty state are means over any states that are degenerate with them. Those within 0.3 eV can differ, since a flatter band nearby can outweigh that state.", "The rest of the states lies in shells that aren't named, such as most elements' outer s, or in no orbital, as between the atoms. Most metals' empty p shells aren't projected on, so their neighbours' counts and shares take in part of that weight.", "The d shell of U is wide enough to take in part of the neighbours' states, so its weight in the filled states can be too high.", "The remaining notes are on the crystal's structure and ground state.", "The ground state's moments on uranium are the spins alone, without the orbital moments that spin–orbit coupling brings. The real moments on uranium, and their order, may be quite different, or they may vanish.", "In our tests on UO₂, CeO₂ and CeF₃, the gap in r²SCAN+U was about 1 to 3 eV too narrow (against the measured gaps in Chen and Kaltsoyannis, J. Phys. Chem. C 126, 11426, 2022; Lukens et al., Chemical Science, 2023; and Itoh et al., Journal of Luminescence, 2009).", "With spin–orbit coupling a gap in r²SCAN+U is usually too narrow, so it needn't be nearer the real one than the gap without.", "r²SCAN+U can choose the wrong magnetic order, or give one to a crystal that really has none.", "With a U, an order of the f orbitals can distort a crystal far more than it really does."], "caution": "The crystal's structure or ground state is in some doubt; see the notes after the results.", "structure": {"cell": {"a": 8.128, "b": 13.878, "c": 4.17}, "sites": [["K", "2a", 0, 0, 0], ["U", "2b", 0.5, 0, 0], ["U", "4e", 0.25, 0.25, 0], ["O", "2c", 0.5, 0, 0.5], ["O", "4f", 0.25, 0.25, 0.5], ["O", "4i", 0, 0.2097, 0], ["O", "8p", 0.1974, 0.3933, 0]], "relaxed_in": "r²SCAN+U (U = 1 eV on uranium)", "starting_structure": "a calculated one, made by putting other elements into a structure from the Materials Project or the Crystallography Open Database and relaxing it with the learned potential PET-OMat"}, "values": {"filled_shells": {"K 3p": {"electrons_per_atom": 6.0, "centre_eV": -13.06, "lower_mark_eV": -13.3, "upper_mark_eV": -12.9}, "U 6d": {"electrons_per_atom": 1.6, "centre_eV": -3.94, "lower_mark_eV": -5.0, "upper_mark_eV": -2.6}, "U 5f": {"electrons_per_atom": 2.4, "centre_eV": -2.45, "lower_mark_eV": -3.8, "upper_mark_eV": -0.3}, "O 2p": {"electrons_per_atom": 4.5, "centre_eV": -2.91, "lower_mark_eV": -4.5, "upper_mark_eV": -1.5}}, "shares_within_0.3_eV_of_the_valence_band_top_percent": {"U 5f": 99}, "shares_within_0.3_eV_of_the_conduction_band_bottom_percent": {"U 5f": 98, "O 2p": 1, "the rest": 1}, "shares_of_the_highest_filled_state_percent": {"U 5f": 99}, "shares_of_the_lowest_empty_state_percent": {"U 5f": 100}}, "ground_state": {"method": "r²SCAN+U", "program": "dft", "energy_above_hull_meV_per_atom": 32, "magnetic_order": "antiferromagnetic"}, "notes_on_the_results": {"notes": ["The highest energy at which K 3p holds most of the states is −12.84 eV, and the next band begins 7.20 eV above that.", "The remaining notes are on the crystal's structure and ground state.", "The crystal's relaxation began in space group P6mm with 13 atoms in the primitive cell, and didn't keep that symmetry.", "The electrons with a U may settle in several states, and this is the lowest that a search found in this cell."]}, "run_times": {"this_property": ["r²SCAN+U single point with density of states (26 atoms, 48 k-points, 448-point k-mesh for the density of states, spin-polarised): 79 s on 16 vCPUs (AMD EPYC)."]}}